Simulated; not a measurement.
{"material": "A free film of monoclinic (P2₁/c) ZrO2 with (001) faces, 6 layers of cations thick, in a 2×1 cell, at its crystal's own lattice, bare, doped with 1 × (1 Ce for Zr) in the cell", "series": ["A free film of ZrO2, 6 layers of cations thick, with 4 in each, at its crystal's own lattice, doped with 1 × (1 Ce for Zr) in the cell. What changes is the phase and its face.", "A free film of monoclinic (P2₁/c) ZrO2 with (001) faces, 6 layers of cations thick, in a 2×1 cell, at its crystal's own lattice, bare, doped with 1 × (a dopant's neutral group) in the cell. What changes is the dopant.", "A free film of a compound in the phase monoclinic (P2₁/c) with (001) faces, 6 layers of cations thick, in a 2×1 cell, at its crystal's own lattice, bare, doped with 1 × (1 Ce for the host's cation) in the cell. What changes is the compound."], "method": "Plane-wave PAW DFT in VASP 6.6.1, with static nuclei and a 600 eV cutoff, on a neutral periodic film of Zr23CeO48 with 14 Å of vacuum and a dipole correction. It was cut from the crystal's r²SCAN+rVV10 structure (indexed on a cell of 5.130, 5.234 and 5.291 Å at 90.0°, 99.1° and 90.0°), with a face of 10.259 × 5.234 Å at 90.0°. Energies are on a 1×2 k-mesh that is shifted off Γ. Levels are on a 1×2 one with Γ, which can miss a band's edge, and so are HSE06's energies, as differences from r²SCAN+rVV10's. One-shot HSE06 is HSE06's energy and levels on r²SCAN+rVV10's orbitals, without self-consistency. There is no vibrational energy, substrate or electrode. The cell has 24 cation sites, 4 in each layer, so the dopants aren't dilute. At each depth the learned potential PET-MAD, with an electrostatic term of ours, searched their sites and surroundings, from the undoped film's r²SCAN+rVV10 structure. The dopants stay in the named layers of cations, or for an anion beside them, and anything that only balances their charge may lie about a layer further. The middle is only 2 layers under a face's, so it isn't the bulk. It is both central layers, which dopants may share, so the sign of the vacuum's step there can depend on which the search took. r²SCAN+rVV10 relaxed the lowest few, with every atom free and steps from PET-MAD, and the other functionals' values are single points on the lowest that keeps the phase, or failing that the lowest. For the solution energy the undoped film takes up 1 cation of fluorite CeO2 and gives off 1 cation of monoclinic ZrO2. By our own mark, a doped film keeps its phase if the bonds of the half of its cations that lie furthest from the dopants are, as vectors, within 0.16 Å of the undoped film's on average.", "known_errors": ["r²SCAN+rVV10's segregation energies, against 4 estimated from annealed surfaces (Y in ZrO2 and Al2O3, Ca in MgO and Mg in Al2O3): 143% off on average (our mark is 50%), and 3 are too large in size; 4 of 4 have the right sign. This missed our marks. Their trends across dopants, and the solution energies, are unchecked.", "The crystals' ionisation energies in HSE06, one-shot or self-consistent, against 9 from photoemission on oxides and GaN: 7% off on average (our mark is 10%), and 3 are too large in size; the changes between them are 71% off (mark 50%), and 24 of 27 go the right way. This missed our marks.", "A search with twice the effort, from another seed, found a lower form, by over 0.05 eV a cell, in 3 of 35 of the dopants' depths that keep their phase. The largest gain was 1.05 eV a cell, or 70% of their mean solution energy.", "In PBEsol, Quantum ESPRESSO's energies for each area differ from VASP's by 1.1% on average, in 82 of our bare films.", "On average over the 319 of our bare ZrO2 films that had both, one-shot HSE06 differs from self-consistent HSE06 by 0.2% in the energy for each area, +0.05 eV (+0.6%) in the ionisation energy and +0.12 eV (+2.4%) in the gap.", "A dopant's own empty level may be further off. One-shot gaps are wider than self-consistent ones by 10% in TiO2, 32% in CeO2, and within 5% of them in our other compounds that had both.", "A doped film often has several nearly tied forms, and which is lowest can change the vacuum's step by 1 eV, or as much as its whole size."], "thickness_at_the_crystal's_density_nm": 1.57, "segregation_energy_eV_per_Ce": {"about": "The film's energy with the dopants there, over that with them in its middle.", "in the top layer": {"r²SCAN+rVV10": -0.792, "r²SCAN": -0.85, "PBEsol": -0.789, "LDA": -0.759, "one-shot HSE06": -0.888, "methods_agree_on_the_sign": "yes"}, "in the second layer": {"r²SCAN+rVV10": -0.309, "r²SCAN": -0.336, "PBEsol": -0.344, "LDA": -0.341, "one-shot HSE06": -0.365, "methods_agree_on_the_sign": "yes"}}, "about_the_edges": "Against the vacuum beside each face. The film's own edges are its last filled and first empty levels, wherever in the film they lie.", "the_undoped_film's_own_edges_eV": {"r²SCAN+rVV10": {"top": {"ionisation_energy": 8.11, "electron_affinity": 3.84}, "bottom": {"ionisation_energy": 8.11, "electron_affinity": 3.84}, "gap": 4.27}, "one-shot HSE06": {"top": {"ionisation_energy": 8.86, "electron_affinity": 3.36}, "bottom": {"ionisation_energy": 8.87, "electron_affinity": 3.37}, "gap": 5.5}}, "about_the_sites": "Coordinations are Hoppe's effective ones, with their weighted bond lengths, and charges are Bader's.", "with_the_dopants": {"in the top layer": {"search": "PET-MAD relaxed 183 starts, of which 0 left the phase, and r²SCAN+rVV10 relaxed 2. Of PET-MAD's starts, 9 came from the forms that like dopants or hosts take. The others ended +0.23 eV from this one.", "r²SCAN+rVV10_change_in_the_bonds_far_from_them_A": 0.01, "that_change_in_each_layer_from_the_top_A": [0.13, 0.06, 0.02, 0.01, 0.0, 0.0], "solution_energy_eV_per_Ce": {"r²SCAN+rVV10": -0.305, "r²SCAN": -0.311, "PBEsol": -0.254, "LDA": -0.277, "one-shot HSE06": -0.366, "methods_agree_on_the_sign": "yes"}, "change_from_the_undoped_film_in_the_top's_vacuum_over_the_bottom's_eV": {"PBEsol": -0.49, "LDA": -0.5}, "the_film's_own_edges_eV": {"r²SCAN+rVV10": {"top": {"ionisation_energy": 7.58, "electron_affinity": 5.39}, "bottom": {"ionisation_energy": 8.11, "electron_affinity": 5.92}, "gap": 2.2}, "one-shot HSE06": {"top": {"ionisation_energy": 8.33, "electron_affinity": 3.52}, "bottom": {"ionisation_energy": 8.86, "electron_affinity": 4.05}, "gap": 4.81}}, "r²SCAN+rVV10_sites": [{"what": "Ce", "depth_under_the_top_layer_A": -0.28, "coordination": 4.6, "bond_A": 2.183, "bader_charge_e": 2.36}]}, "in the second layer": {"search": "PET-MAD relaxed 185 starts, of which 0 left the phase, and r²SCAN+rVV10 relaxed 2. Of PET-MAD's starts, 11 came from the forms that like dopants or hosts take. The others ended +0.26 eV from this one.", "r²SCAN+rVV10_change_in_the_bonds_far_from_them_A": 0.03, "that_change_in_each_layer_from_the_top_A": [0.09, 0.13, 0.08, 0.04, 0.02, 0.02], "solution_energy_eV_per_Ce": {"r²SCAN+rVV10": 0.178, "r²SCAN": 0.203, "PBEsol": 0.191, "LDA": 0.141, "one-shot HSE06": 0.156, "methods_agree_on_the_sign": "yes"}, "change_from_the_undoped_film_in_the_top's_vacuum_over_the_bottom's_eV": {"r²SCAN+rVV10": 0.08, "r²SCAN": 0.08, "PBEsol": 0.07, "LDA": 0.07}, "the_film's_own_edges_eV": {"r²SCAN+rVV10": {"top": {"ionisation_energy": 8.14, "electron_affinity": 6.15}, "bottom": {"ionisation_energy": 8.06, "electron_affinity": 6.07}, "gap": 1.99}, "one-shot HSE06": {"top": {"ionisation_energy": 8.89, "electron_affinity": 4.3}, "bottom": {"ionisation_energy": 8.81, "electron_affinity": 4.22}, "gap": 4.59}}, "r²SCAN+rVV10_sites": [{"what": "Ce", "depth_under_the_top_layer_A": 2.48, "coordination": 6.7, "bond_A": 2.301, "bader_charge_e": 2.38}]}, "in the middle": {"search": "PET-MAD relaxed 187 starts, of which 1 left the phase, and r²SCAN+rVV10 relaxed 3. Of PET-MAD's starts, 13 came from the forms that like dopants or hosts take. The others ended +0.05 and +0.14 eV from this one.", "r²SCAN+rVV10_change_in_the_bonds_far_from_them_A": 0.07, "that_change_in_each_layer_from_the_top_A": [0.05, 0.06, 0.11, 0.18, 0.19, 0.1], "solution_energy_eV_per_Ce": {"r²SCAN+rVV10": 0.487, "r²SCAN": 0.539, "PBEsol": 0.534, "LDA": 0.482, "one-shot HSE06": 0.522, "methods_agree_on_the_sign": "yes"}, "change_from_the_undoped_film_in_the_top's_vacuum_over_the_bottom's_eV": {"r²SCAN+rVV10": -0.08, "r²SCAN": -0.08, "PBEsol": -0.07, "LDA": -0.07}, "the_film's_own_edges_eV": {"r²SCAN+rVV10": {"top": {"ionisation_energy": 8.06, "electron_affinity": 5.9}, "bottom": {"ionisation_energy": 8.15, "electron_affinity": 5.99}, "gap": 2.16}, "one-shot HSE06": {"top": {"ionisation_energy": 8.82, "electron_affinity": 4.05}, "bottom": {"ionisation_energy": 8.9, "electron_affinity": 4.13}, "gap": 4.77}}, "r²SCAN+rVV10_sites": [{"what": "Ce", "depth_under_the_top_layer_A": 7.99, "coordination": 6.7, "bond_A": 2.285, "bader_charge_e": 2.39}]}}, "r²SCAN+rVV10_structure_with_the_dopants_in_the_top_layer": {"cell_A": [[10.259, 0.0, 0.0], [0.0, 5.234, 0.0], [0.0, 0.0, 29.4]], "fractional_positions": {"O": "0.9226 0.1717 0.7611; 0.6962 0.7107 0.7601; 0.2117 0.1110 0.7595; 0.5004 0.2075 0.7524; 0.9390 0.6772 0.7045; 0.4386 0.7011 0.7039; 0.7261 0.2366 0.6860; 0.2296 0.2966 0.6791; 0.2210 0.8057 0.6716; 0.7051 0.7411 0.6688; 0.9838 0.2332 0.6651; 0.4810 0.2587 0.6617; 0.9773 0.7809 0.6121; 0.4767 0.7936 0.6109; 0.7764 0.2527 0.5957; 0.2765 0.2570 0.5926; 0.2387 0.7491 0.5831; 0.7401 0.7492 0.5819; 0.0372 0.2118 0.5690; 0.5422 0.2075 0.5682; 0.0144 0.7033 0.5213; 0.5146 0.7046 0.5208; 0.8177 0.2465 0.5055; 0.3189 0.2464 0.5040; 0.2793 0.7538 0.4948; 0.7809 0.7550 0.4925; 0.0835 0.2960 0.4775; 0.5840 0.2964 0.4771; 0.0554 0.7931 0.4298; 0.5628 0.7857 0.4292; 0.8577 0.2555 0.4163; 0.3601 0.2478 0.4153; 0.3205 0.7409 0.4068; 0.8224 0.7524 0.4021; 0.1215 0.2058 0.3878; 0.6202 0.2260 0.3864; 0.1219 0.7370 0.3362; 0.6203 0.7904 0.3323; 0.8887 0.2613 0.3300; 0.3758 0.1837 0.3266; 0.3801 0.6935 0.3221; 0.8759 0.7670 0.3116; 0.1585 0.2858 0.2948; 0.6518 0.3400 0.2929; 0.1030 0.7829 0.2456; 0.3914 0.8408 0.2405; 0.6708 0.8331 0.2394; 0.8998 0.2868 0.2389", "Ce": "0.0755 0.3762 0.7333", "Zr": "0.8096 0.9375 0.7256; 0.5922 0.4804 0.7200; 0.3568 0.0522 0.7157; 0.8586 0.5223 0.6415; 0.3439 0.5515 0.6397; 0.1266 0.0451 0.6281; 0.6261 0.0403 0.6278; 0.8892 0.9553 0.5506; 0.3891 0.9607 0.5505; 0.6683 0.4605 0.5381; 0.1675 0.4573 0.5377; 0.4305 0.5423 0.4609; 0.9304 0.5404 0.4602; 0.2084 0.0375 0.4480; 0.7101 0.0470 0.4475; 0.4695 0.9569 0.3718; 0.9745 0.9596 0.3694; 0.2552 0.4427 0.3579; 0.7402 0.4825 0.3573; 0.2486 0.9324 0.2820; 0.0085 0.5159 0.2776; 0.7833 0.0693 0.2736; 0.5355 0.6524 0.2725"}}, "run_times": ["a crystal's r²SCAN+rVV10 relaxation in VASP, with steps from PET-MAD, 11 runs (12 to 24 atoms): 274 to 1,537 s each on 16 vCPUs (AMD EPYC, Intel Xeon).", "a search of the faces with the learned potential PET-MAD, 4 runs (36 to 72 atoms): 185 to 308 s each on 16 vCPUs (AMD EPYC, Intel Xeon).", "a film's r²SCAN+rVV10 relaxation in VASP, with steps from PET-MAD, 11 runs (36 to 72 atoms): 556 to 2,876 s each on 16 vCPUs (AMD EPYC, Intel Xeon).", "a crystal's r²SCAN+rVV10 relaxation in VASP, with steps from PET-MAD, 2 runs (12 atoms): 330 to 446 s each on 8 vCPUs (Intel Xeon).", "a search of the dopants' sites with the learned potential PET-MAD, 6 runs (72 atoms): 119 to 199 s each on 32 vCPUs (AMD EPYC, Intel Xeon).", "a search of the dopants' sites with the learned potential PET-MAD, 9 runs (72 atoms): 43 to 110 s each on 8 vCPUs (AMD EPYC, Intel Xeon).", "a film's single points in VASP, in r²SCAN+rVV10, r²SCAN, PBEsol and the LDA, with Bader's charges by critic2, 4 runs (72 atoms): 1,704 to 1,810 s each on 16 vCPUs (AMD EPYC).", "a film's one-shot HSE06 single point in VASP, after one in r²SCAN+rVV10, 4 runs (72 atoms): 1,138 to 1,530 s each on 16 vCPUs (AMD EPYC, Intel Xeon).", "a crystal's single points in VASP, in r²SCAN+rVV10, r²SCAN, PBEsol and the LDA, with Bader's charges by critic2 (24 atoms): 558 s on 8 vCPUs (AMD EPYC).", "a crystal's one-shot HSE06 single point in VASP, after one in r²SCAN+rVV10 (24 atoms): 138 s on 16 vCPUs (AMD EPYC).", "a crystal's single points in VASP, in r²SCAN+rVV10, r²SCAN, PBEsol and the LDA, with Bader's charges by critic2, 2 runs (12 atoms): 179 to 230 s each on 16 vCPUs (AMD EPYC).", "a crystal's one-shot HSE06 single point in VASP, after one in r²SCAN+rVV10, 2 runs (12 atoms): 158 to 197 s each on 8 vCPUs (AMD EPYC)."]}